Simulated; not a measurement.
{"formula": "K2DyHoSe4", "space_group": "P2/m", "property": "relaxed structure and formation energy", "method": {"name": "r²SCAN+rVV10", "program": "our DFT code"}, "notes": ["A learned potential took the relaxation's first steps, and DFT finished it. No distortion of lower symmetry was looked for, except any that an order of spins or orbitals brings, so the crystal may be unstable against one.", "The hull is built from a list of measured and predicted phases of these elements, in the same method. Most of those were relaxed by a learned potential and then loosely by DFT, which in a few left the potential's cell as it was.", "A label such as K1 counts that element's sites, in the structure's order.", "The formation energy is relative to bcc K, hcp Dy (taken without spin, though weak 5d moments would lower that metal by about 20 meV per atom in r²SCAN with 4f frozen), hcp Ho (taken without spin, though weak 5d moments would lower that metal by about 20 meV per atom in r²SCAN with 4f frozen) and trigonal Se.", "Our list of phases has no other structure of this formula, so none was compared.", "Dy and Ho are calculated as trivalent, with their 4f electrons held in the core, so those moments and levels are left out. Their PAW files are pslibrary's, regenerated with an added f projector that was set by agreement with VASP.", "Holding 4f in the core leaves false steps in formation energy from one lanthanide to the next. The energy above the hull mostly cancels these steps. A frozen 4f shell overstates the lanthanides' contraction. In our r²SCAN tests against measured cells, insulators' volumes were typically 2% too large with Pr or Nd and 1 to 2% too small with Dy to Tm, against 0.5% too large with Y, La or Lu.", "The gap in r²SCAN+rVV10 is usually too narrow, but the 4f levels that are left out, above all Pr's and Tb's, can really lie inside a wide gap, and make the real one narrower still."], "values": {"formation_energy_eV_per_atom": -2.057, "energy_above_hull_meV_per_atom": 0, "band_gap_eV": 2.24, "gap_is_direct": true, "least_direct_gap_eV": 2.24, "density_g_per_cm3": 5.3, "volume_Å3_per_atom": 28.24, "magnetic_order_without_4f_moments": "none", "dimensions_of_bonding": 3, "is_polar": false, "nearest_neighbours_Å": {"Ho–Se": 2.86, "Dy–Se": 2.87, "K–Se": 3.26}, "neighbours": {"K1": "6 Se at 3.27 Å [KSe₆ octahedron, angles 79 to 101°]", "K2": "6 Se at 3.26 Å [KSe₆ octahedron, angles 79 to 101°]", "Dy": "6 Se at 2.87 Å [DySe₆ octahedron, angles 87 to 93°]", "Ho": "6 Se at 2.86 Å [HoSe₆ octahedron, angles 87 to 93°]", "Se1": "1 Ho at 2.86 Å, 2 Dy at 2.87 Å and 3 K (2 at 3.26 and 1 at 3.27 Å)", "Se2": "2 Ho at 2.86 Å, 1 Dy at 2.87 Å and 3 K (1 at 3.26 and 2 at 3.27 Å)"}, "lowest_mixture_of_other_formulas": [{"formula": "KDySe2", "space_group": "R-3m", "share_of_atoms": 0.5, "formation_energy_eV_per_atom": -2.059, "structure_is_by_analogy": true}, {"formula": "KHoSe2", "space_group": "R-3m", "share_of_atoms": 0.5, "formation_energy_eV_per_atom": -2.055, "structure_is_by_analogy": true}], "energy_above_that_mixture_meV_per_atom": 0}, "structure": {"cell": {"a": 7.2, "b": 4.155, "c": 7.923, "beta": 107.63}, "sites": [["K", "1a", 0, 0, 0], ["K", "1e", 0.5, 0.5, 0], ["Dy", "1f", 0, 0.5, 0.5], ["Ho", "1g", 0.5, 0, 0.5], ["Se", "2m", 0.2368, 0, 0.7073], ["Se", "2n", 0.2653, 0.5, 0.2932]], "relaxed_in": "r²SCAN+rVV10", "before_relaxation": {"source": "a calculated one from the Alexandria database", "space_group": "P2/m", "cell": {"a": 7.282, "b": 4.205, "c": 8.053, "beta": 107.53}, "sites": [["K", "1a", 0, 0, 0], ["K", "1e", 0.5, 0.5, 0], ["Dy", "1f", 0, 0.5, 0.5], ["Ho", "1g", 0.5, 0, 0.5], ["Se", "2m", 0.2358, 0, 0.705], ["Se", "2n", 0.2662, 0.5, 0.2955]]}}, "notes_on_the_results": {"notes": ["Through its 6 Se, Dy shares edges with 2 Dy and 4 Ho. Through its 6 Se, Ho shares edges with 4 Dy and 2 Ho. That count leaves out K.", "No moments survive from a start with parallel spins.", "The band gap is direct, at Γ. The conduction bands are as low at the zone-boundary point k = (0.5, 0.5, −0.5), to within 0.01 eV. Here k is in the reciprocal axes of the conventional cell."], "on_the_method": {"known_error": "On compounds with a large volume per atom in our tests, it missed measured formation enthalpies by 0.06 eV per atom and volumes by 1.7% on average. Its competing phases and elements may have used any of our builds. Put on one zero, their energies agreed within 0.13 meV per atom in nine of ten, but about one magnetic run in fifty ended in another state."}}, "run_times": {"relaxation_and_ground_state": ["The learned potential PET-OMat, first guess at the structure, which DFT may not use (8 atoms): 7 s on 4 vCPUs (Intel Xeon).", "Our DFT code, r²SCAN+rVV10 single point, 2 runs (8 atoms): 19 s (48 k-points, spin-polarised) and 26 s (168 k-points) on 4 vCPUs (Intel Xeon).", "Our DFT code, r²SCAN+rVV10 relaxation (8 atoms, 48 k-points, 5 steps): 18 s on 4 vCPUs (Intel Xeon).", "Our DFT code, r²SCAN+rVV10 single point with band energies (8 atoms, 48 k-points, bands at 96 k-points): 14 s on 16 vCPUs (Intel Xeon).", "Our DFT code, r²SCAN+rVV10 single point with band energies (8 atoms, 48 k-points, bands at 21 k-points): 15 s on 4 vCPUs (Intel Xeon).", "Together these used 9.4 vCPU-minutes."]}}